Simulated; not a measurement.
{"series": "A radical breaks one of a surface atom's bonds (the etchant: H; the surface: Si(100)-(2×1), with one H on each dimer atom; the site: 1; the atom's end groups: H; the atom's bonds to the solid: 3; the atom that the radical attacks: the reacting one; the atom's replaced neighbours: 3 Ge; the kind of bond: one to the solid)", "what_changes": "the bond", "about": "These values are gathered from the members' own records, and the series may have further members that aren't given here. A pair of members is compared in the methods that have both. The methods disagree on it if two put it in opposite orders, each by more than any stated margin, and it's otherwise too close to tell if one is within that margin. Signs are counted likewise. A percentage is null where the mean size is within the margin. Agreement between methods doesn't show that they're right.", "quantities": [{"quantity": "the largest rise on the whole way from the reactants to the products, any desorption included, in eV", "methods_and_checks": ["Plane-wave PAW DFT on slabs in the DFT code, with no zero-point terms. A learned potential proposed the structures, r²SCAN+rVV10 converged them, and any other method is a single point on those. For five abstractions of H from silanes and germane by H or Br atoms in the gas, whose measured activation energies are 0.03 to 0.22 eV, r²SCAN+rVV10 and HSE06-D3(BJ) gave no barrier, and CCSD(T) on r²SCAN+rVV10's paths was 67% too low, so all missed our mark. The highest step of one atom's removal didn't predict the measured activation energies of eight whole etches of Si and SiO₂, and missed our mark. Three of those, all by halogens or their atoms, had a stage for which no path to a stable product was found, and the other five were off by 0.8 eV on average (about 80%). RPBE has no dispersion term, so can put a state that dispersion binds, as it does a large adsorbed molecule, far too high. The methods' agreement is therefore also counted without it. A value “on a cluster” is a hybrid's on the slab, corrected to the named method on a cluster that is cut from it, and so isn't independent of that hybrid's."], "members": [{"member": "to *Ge (a back bond)", "note": "No saddle was found. Its own record lists a doubt. A search for the etchant's first reaction there has a record of its own. Its path was found by leading the etchant in along one line, and a free one may react elsewhere first.", "r²SCAN+rVV10": 0.0}, {"member": "to *GeH (a dimer bond)", "note": "No saddle was found. Its own record lists a doubt. A search for the etchant's first reaction there has a record of its own. Its path was found by leading the etchant in along one line, and a free one may react elsewhere first.", "r²SCAN+rVV10": 0.0}]}, {"quantity": "the reaction energy, in eV", "methods_and_checks": ["Plane-wave PAW DFT on slabs in the DFT code, with no zero-point terms. A learned potential proposed the structures, r²SCAN+rVV10 converged them, and any other method is a single point on those. For five abstractions of H from silanes and germane by H or Br atoms in the gas, whose measured activation energies are 0.03 to 0.22 eV, r²SCAN+rVV10 and HSE06-D3(BJ) gave no barrier, and CCSD(T) on r²SCAN+rVV10's paths was 67% too low, so all missed our mark. The highest step of one atom's removal didn't predict the measured activation energies of eight whole etches of Si and SiO₂, and missed our mark. Three of those, all by halogens or their atoms, had a stage for which no path to a stable product was found, and the other five were off by 0.8 eV on average (about 80%). RPBE has no dispersion term, so can put a state that dispersion binds, as it does a large adsorbed molecule, far too high. The methods' agreement is therefore also counted without it. A value “on a cluster” is a hybrid's on the slab, corrected to the named method on a cluster that is cut from it, and so isn't independent of that hybrid's."], "members": [{"member": "to *Ge (a back bond)", "note": "Its own record lists a doubt. A search for the etchant's first reaction there has a record of its own.", "r²SCAN+rVV10": -1.16, "CCSD(T) on a cluster": -1.06, "HSE06-D3(BJ)": -1.07, "rev-vdW-DF2": -1.28, "RPBE": -1.08, "ωB97M-V on a cluster": -1.17}, {"member": "to *GeH (a dimer bond)", "note": "Its own record lists a doubt. A search for the etchant's first reaction there has a record of its own.", "r²SCAN+rVV10": -1.44, "CCSD(T) on a cluster": -1.41, "HSE06-D3(BJ)": -1.37, "rev-vdW-DF2": -1.52, "RPBE": -1.26, "ωB97M-V on a cluster": -1.49}], "agreement": {"margin": 0.03, "all methods but CCSD(T) on a cluster and RPBE and ωB97M-V on a cluster": {"on_each_member's_sign": {"agree": 2, "disagree": 0}, "on_each_pair's_order": {"agree": 1, "disagree": 0}}, "all methods": {"on_each_member's_sign": {"agree": 2, "disagree": 0}, "on_each_pair's_order": {"agree": 1, "disagree": 0}}, "HSE06-D3(BJ) against r²SCAN+rVV10": {"on_each_member's_sign": {"agree": 2, "disagree": 0}, "on_each_pair's_order": {"agree": 1, "disagree": 0}, "mean_difference": 0.08, "mean_absolute_difference_as_percent_of_the_mean_size": 6.2, "mean_absolute_difference_in_changes_between_members_as_percent_of_their_mean_size": 7.1}, "rev-vdW-DF2 against r²SCAN+rVV10": {"on_each_member's_sign": {"agree": 2, "disagree": 0}, "on_each_pair's_order": {"agree": 1, "disagree": 0}, "mean_difference": -0.1, "mean_absolute_difference_as_percent_of_the_mean_size": 7.7, "mean_absolute_difference_in_changes_between_members_as_percent_of_their_mean_size": 14.3}, "CCSD(T) on a cluster against r²SCAN+rVV10": {"on_each_member's_sign": {"agree": 2, "disagree": 0}, "on_each_pair's_order": {"agree": 1, "disagree": 0}, "mean_difference": 0.065, "mean_absolute_difference_as_percent_of_the_mean_size": 5.0, "mean_absolute_difference_in_changes_between_members_as_percent_of_their_mean_size": 25.0}, "RPBE against r²SCAN+rVV10": {"on_each_member's_sign": {"agree": 2, "disagree": 0}, "on_each_pair's_order": {"agree": 1, "disagree": 0}, "mean_difference": 0.13, "mean_absolute_difference_as_percent_of_the_mean_size": 10.0, "mean_absolute_difference_in_changes_between_members_as_percent_of_their_mean_size": 35.7}, "ωB97M-V on a cluster against r²SCAN+rVV10": {"on_each_member's_sign": {"agree": 2, "disagree": 0}, "on_each_pair's_order": {"agree": 1, "disagree": 0}, "mean_difference": -0.03, "mean_absolute_difference_as_percent_of_the_mean_size": 2.3, "mean_absolute_difference_in_changes_between_members_as_percent_of_their_mean_size": 14.3}}}]}